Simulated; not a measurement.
{"formula": "ZrP2", "space_group": "I4/mcm", "property": "relaxed structure and formation energy", "method": {"name": "r²SCAN", "program": "dft", "known_error": "On compounds other than oxides and halides in our tests, it missed measured formation enthalpies by 0.06 eV per atom and volumes by 1.6% on average. Its competing phases and elements may have used any of our builds. Put on one zero, their energies agreed within 0.13 meV per atom in nine of ten, but about one magnetic run in fifty ended in another state."}, "notes": ["A learned potential took the relaxation's first steps, and DFT finished it. No distortion of lower symmetry was looked for, except any that an order of spins or orbitals brings, so the crystal may be unstable against one.", "The hull is built from a list of measured and predicted phases of these elements, in the same method. Most of those were relaxed by a learned potential and then loosely by DFT, which in a few left the potential's cell as it was.", "In our tests the cohesive energies of 22 transition metals missed by 0.4 eV per atom on average, and a compound carries its elements' errors in proportion.", "The states at the Fermi level are averaged over about 0.1 eV.", "The formation energy is relative to ω-Zr (lower in r²SCAN than its usual form) and black P (measured enthalpies usually start from red P or else from white P, which lies higher)."], "structure": {"cell": {"a": 5.621, "c": 6.648}, "sites": [["Zr", "4a", 0, 0, 0.25], ["P", "8h", 0.1366, 0.6366, 0]], "relaxed_in": "r²SCAN", "before_relaxation": {"source": "a calculated one from the Alexandria database", "space_group": "I4/mcm", "cell": {"a": 5.619, "c": 6.661}, "sites": [["Zr", "4a", 0, 0, 0.25], ["P", "8h", 0.1371, 0.6371, 0]]}}, "values": {"formation_energy_eV_per_atom": -1.096, "energy_above_hull_meV_per_atom": 0, "cohesive_energy_eV_per_atom": 5.25, "band_gap_eV": 0.0, "states_at_fermi_level_per_eV_per_atom": 0.14, "unenhanced_sommerfeld_coefficient_mJ_per_K2_per_mol_of_atoms": 0.34, "density_g_per_cm3": 4.84, "volume_Å3_per_atom": 17.5, "magnetic_order": "none", "dimensions_of_bonding": 3, "is_polar": false, "nearest_neighbours_Å": {"P–P": 2.17, "Zr–P": 2.74}, "neighbours": {"Zr": "8 P at 2.74 Å and 2 Zr at 3.32 Å [ZrP₈ square antiprism]", "P": "1 P at 2.17 Å and 4 Zr at 2.74 Å"}, "lowest_mixture_of_other_formulas": [{"formula": "ZrP", "space_group": "P6_3/mmc", "share_of_atoms": 0.667, "formation_energy_eV_per_atom": -1.557, "structure_is_from": "the Materials Project"}, {"formula": "P", "space_group": "P2/c", "share_of_atoms": 0.333, "formation_energy_eV_per_atom": -0.02, "lies_below_the_elements_reference": true}], "energy_above_that_mixture_meV_per_atom": -51}, "measured": ["Measured on ZrP2 (phase not stated): density 5.1 g/cm³ (orthorhombic).", "Measured on ZrP2 (Pnma): density 5.098 g/cm³ (X-ray).", "Measured on ZrP2 (Pnma): volume 16.69 Å³/atom (diffraction)."], "notes_on_the_results": {"notes": ["Through its 8 P, Zr shares faces with 2 Zr, edges with 4 Zr, and corners with 8 Zr.", "Another structure of this formula, a measured one (COD 8104001) in space group Pnma, lies 11 meV per atom above the crystal.", "No lower state came from starting with parallel spins.", "Its electrons could fill whole bands, but these overlap the next by at least 1.85 eV."]}, "run_times": {"relaxation_and_ground_state": ["The learned potential PET-MAD, first guess at the structure, which DFT may not use (6 atoms): 16 s on 4 vCPUs (AMD EPYC).", "r²SCAN single point, 5 runs (6 atoms): from 5 s (7×7×7 k-mesh, light settings) to 9 s (10×10×10 k-mesh) on 4 vCPUs (AMD EPYC), summing to 32 s.", "r²SCAN relaxation (6 atoms, 7×7×7 k-mesh, 6 steps): 8 s on 4 vCPUs (AMD EPYC).", "r²SCAN relaxation (6 atoms, 10×10×10 k-mesh, 4 steps): 6 s on 16 vCPUs (AMD EPYC).", "r²SCAN single point with band energies (6 atoms, 432 k-points, bands at 194 k-points): 10 s on 4 vCPUs (AMD EPYC).", "Together these used 6.0 vCPU-minutes."]}}